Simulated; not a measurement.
{"formula": "ScCoGe3", "space_group": "Cmmm", "property": "plasma frequency and Fermi velocity", "method": {"name": "r²SCAN", "program": "The DFT code and BoltzTraP2 26.3.1", "known_error": "In our tests on 28 metals, its plasma frequencies missed the measured ones by 13% in the median and were mostly too high, most of all in the magnets Fe and FeSn, at 1.7 and 2.6 times the measured."}, "notes": ["BoltzTraP2 interpolated the bands from 1443 irreducible k-points. The sums over the Fermi surface are at 300 K, without spin–orbit coupling. The plasma frequency is Drude's, unscreened. All electrons are taken to have one mean free path λ, which isn't calculated. Correlations that make electrons heavier are left out.", "The remaining notes are on the crystal's structure and ground state.", "r²SCAN puts the magnetic metals Cr, Fe and Co too low in energy beside many of their compounds, so one that has been made can seem unstable, most of all where that element is among its competing phases."], "values": {"plasma_frequency_eV": 3.73, "rms_fermi_velocity_1e5_m_per_s": 4.12, "resistivity_times_mean_free_path_1e-16_ohm_m2": 15.9, "lowest_plasma_frequency_eV": 2.67, "highest_plasma_frequency_eV": 4.18, "resistivity_times_mean_free_path_along_best_axis_1e-16_ohm_m2": 12.7, "resistivity_times_mean_free_path_along_worst_axis_1e-16_ohm_m2": 28.2}, "structure": {"cell": {"a": 3.98, "b": 21.318, "c": 3.948}, "sites": [["Sc", "4i", 0, 0.168, 0], ["Co", "4j", 0, 0.3885, 0.5], ["Ge", "4i", 0, 0.4421, 0], ["Ge", "4j", 0, 0.0585, 0.5], ["Ge", "4j", 0, 0.2848, 0.5]], "relaxed_in": "r²SCAN", "starting_structure": "a calculated one from the Alexandria database"}, "ground_state": {"method": "r²SCAN", "program": "dft", "energy_above_hull_meV_per_atom": 39, "magnetic_order": "none"}, "notes_on_the_results": {"notes": ["The plasma frequency is 4.18 eV along c, 4.16 along a and 2.67 along b, with a root mean square of 3.73. On their own k-mesh, these sums have 0.53 states per eV and atom at the Fermi level.", "The resistivity times λ is 12.7 × 10⁻¹⁶ Ω m² along a, 13.4 along c and 28.2 along b, with a harmonic mean of 15.9."]}, "run_times": {"this_property": ["r²SCAN single point with band energies, 7 runs (10 atoms, 256 k-points): from 8 s (bands at 96 k-points) to 39 s (bands at 1,443 k-points) on 16 vCPUs (AMD EPYC), summing to 2.2 min.", "BoltzTraP2, band interpolation and Boltzmann transport, 4 runs (10 atoms, 5 bands): from 5 s (585 irreducible k-points) to 11 s (1,443 irreducible k-points) on 4 vCPUs (AMD EPYC), summing to 28 s.", "Together these used 37 vCPU-minutes."]}}